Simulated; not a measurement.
{"formula": "CaC2", "space_group": "I4/mmm", "property": "point defect", "of": {"defect": "P on C's site"}, "method": {"name": "r²SCAN supercell at one k-point, searched from several starting structures in PBEsol, corrected for its size, and set against HSE06's band edges", "program": "VASP 6.6.1, with our DFT code for the band edges and the permittivity, and pydefect 0.10.1 for the correction"}, "notes": ["Charges from +1 to −1 were calculated, in a supercell of 48 atoms whose images lie 10.0 Å apart. There, at one mean-value k-point, away from Γ, VASP relaxed nine defect structures with PBEsol, and then, with r²SCAN, the best at each charge that the defect held. A relaxation stops, often at its first step in the second functional, once it is predicted to gain under 4 meV more in the first or 8 meV in the second, and that gain is counted. One that runs out of steps may have up to 50 meV left. The size correction (after Kumagai and Oba) uses a static permittivity of 7.4 to 10.3 by axis.", "The remaining notes are on the crystal's structure and ground state.", "The gap in r²SCAN is typically 20 to 30% too narrow, by our tests."], "caution": "Some of these results are doubtful; see the notes after them.", "values": {"host_band_gap_eV": 2.61, "stable_charges": [1, 0], "transition_levels": [{"charges": "+1/0", "above_valence_band_eV": 2.54, "below_conduction_band_eV": 0.07, "kind": "shallow donor"}], "formation_energy_with_fermi_level_at_valence_band_top_eV": {"+1": 1.38, "0": 3.92}, "formation_energy_with_fermi_level_in_mid_gap_eV": 2.69, "growth_for_these_energies": {"favours_the_defect": "most", "chemical_potentials_from_elements_at_0_K_eV": {"P": -2.72, "C": 0.0}, "in_equilibrium_with": ["the phases into which the crystal would decompose, in its place", "elemental C", "solid Ca₂C₃ from our own calculations", "solid Ca₂C₆P from our own calculations"]}}, "structure": {"cell": {"a": 3.866, "c": 6.393}, "sites": [["Ca", "2a", 0, 0, 0], ["C", "4e", 0, 0, 0.4021]], "relaxed_in": "r²SCAN", "starting_structure": "a calculated one from the Materials Project"}, "ground_state": {"method": "r²SCAN", "program": "our DFT code", "energy_above_hull_meV_per_atom": 94, "magnetic_order": "none"}, "notes_on_the_results": {"notes": ["Aligned by the mean electrostatic potential, HSE06's valence-band top lies 0.65 eV below r²SCAN's, and its conduction-band bottom 0.29 eV above r²SCAN's, whose gap is 1.67 eV with the supercell's settings. Unless it is said below, a deep level stays put while those edges move, so its depth changes by that edge's shift.", "The level (+1/0) is shallow: no deeper state of its electron was found by a search that began in PBEsol, and a hydrogen-like model with a calculated band mass of 0.45 free-electron masses binds it by roughly 0.072 eV.", "At a charge of +1, it has 1 C at 1.57 Å, where C had 1 C at 1.25 Å, and lies 0.6 Å off the site, and one Ca atom has moved 0.7 Å away from the defect's site.", "These energies put the crystal 94 meV per atom above its competing phases of other formulas, so it is taken as level with them, which narrows the chemical potentials' range or fixes them.", "At a charge of −1 the extra electrons spread widely from each of the search's usual starting structures that settled in PBEsol, whose conduction band lies too low. So three distorted starting structures were relaxed again at a k-point where that band lies 0.73 eV higher. None gave a settled structure with those electrons localised in the gap. A DX centre isn't ruled out.", "No growth is in equilibrium with so unstable a crystal. Its own atoms' chemical potentials are on average 0.09 eV higher than those that are used, and one element's may be many times that, which would shift the formation energies, but not the levels.", "Only the nearest neighbours are listed, so longer bonds may be left out. HSE06 often makes so wide a gap too narrow, by a few tenths of an eV or, in the widest, by over 2 eV, so levels may lie further from one edge or both than is given, and one just inside the true gap may be missed. The edges' error also passes into the formation energies of charged states, and of those with a shallow or localised carrier.", "Another form of this crystal is 4 meV per atom lower, so this one may be unstable to a distortion that this supercell can't hold."], "on_the_method": {"known_error": "Twenty donors' levels were 0.15 eV from measured ones on average, but the seven deeper than 0.1 eV were 0.4 off and the worst 1.4; formation energies were 0.5 eV off for Schottky and Frenkel pairs, nearly all in halides, and a like calculation of neutral oxygen vacancies was 0.8 eV off."}}, "run_times": {"this_property": ["Our DFT code, r²SCAN single point (3 atoms, 200 k-points): 4 s on 4 vCPUs (AMD EPYC).", "Our DFT code, HSE06 single point with band energies (3 atoms, 6×6×6 k-mesh, bands at 3 k-points): 11 s on 16 vCPUs (AMD EPYC).", "Our DFT code, r²SCAN single point with band energies (3 atoms, 432 k-points, bands at 4 k-points): 4 s on 4 vCPUs (AMD EPYC).", "Our DFT code, r²SCAN DFPT Γ-point phonons, permittivity and Born charges with their ground state (3 atoms, 7×7×7 k-mesh, further k-points of its own for the field's response): 14 s on 4 vCPUs (AMD EPYC).", "pydefect, finite-size charge corrections, 8 runs: 2 to 3 s each on 4 vCPUs (AMD EPYC), summing to 17 s.", "Its runs, timed or not, include those on the perfect crystal, and any on an element, but not those behind its hull of competing phases."]}}